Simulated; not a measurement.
{"formula": "Na2CePaS4", "space_group": "P2/m", "property": "orbital make-up of the electronic states", "method": {"name": "r²SCAN, with Löwdin's projections of the states", "program": "our DFT code", "known_error": "In our tests on 61 crystals, our DFT code and VASP agreed within 0.05 eV on a centre and 1 point on a share nine times in ten, but another choice of orbitals often changes a share by 10 to 60% of itself, and typically moves a centre by 0.1 eV, or by 0.3 for an early metal's d and 0.7 for a metal's p."}, "notes": ["Our DFT code projects the states on free atoms' orbitals, made orthogonal by Löwdin's method, and our own script averages over energy, so counts and shares are approximate.", "A shell's centre is the mean energy of the middle 80% of its filled states, over all its element's atoms, and its marks are the means around their 10% and 90% points. Its count includes its share of the bonds, so a formally empty shell has one too.", "Energies are from the Fermi level, and states are counted down to −12 eV, or −17 for Ce 5d, Pa 6d and S 3p. A shell may have gaps between its marks, so its centre is a mean and needn't be a level. Weight in a distant band can pull a mark far out, and the centre too.", "In reality the 5f states of Pa are much changed by spin–orbit coupling and by correlation, which are left out, so their figures are only a rough guide.", "Densities of states are of both spins, and are converged to about 5%, except beside narrow peaks and in dips. Those at the Fermi level are averaged over about 0.1 eV, so beside a steep edge they take in its tail.", "The rest of the states lies in shells that aren't named, such as most elements' outer s, or in no orbital, as between the atoms. Most metals' empty p shells aren't projected on, so their neighbours' counts and shares take in part of that weight.", "The d shells of Ce and Pa are wide enough to take in part of the neighbours' states, so their weight in the filled states and at the Fermi level can be too high.", "These states are calculated without spin–orbit coupling, which would split Ce 4f.", "The remaining notes are on the crystal's structure and ground state.", "Few compounds of Pa have been made, so a missing competing phase is likelier than usual.", "r²SCAN leaves the 4f electron of trivalent Ce at the Fermi level, which can make an insulator a metal. A partly filled 4f shell has several states in r²SCAN, and a calculation can end in one that is up to 0.1 eV per atom above the lowest.", "A partly filled 5f shell has several states in r²SCAN, and a calculation can end in one that is up to 0.1 eV per atom above the lowest, with another gap and another ranking of the magnetic orders.", "r²SCAN puts the filled 5f levels of protactinium too high and the empty ones too low, which can close a gap.", "r²SCAN can give a metal moments that are too large, or that the real one lacks, and can choose the wrong order."], "caution": "The crystal's structure or ground state is in some doubt; see the notes after the results.", "values": {"filled_shells": {"Ce 5d": {"electrons_per_atom": 1.8, "centre_eV": null, "lower_mark_eV": null, "upper_mark_eV": -1.8}, "Ce 4f": {"electrons_per_atom": 1.2, "centre_eV": -0.89, "lower_mark_eV": -3.2, "upper_mark_eV": -0.5}, "Pa 6d": {"electrons_per_atom": 2.3, "centre_eV": null, "lower_mark_eV": null, "upper_mark_eV": -1.5}, "Pa 5f": {"electrons_per_atom": 1.9, "centre_eV": -1.06, "lower_mark_eV": -4.0, "upper_mark_eV": -0.1}, "S 3p": {"electrons_per_atom": 4.7, "centre_eV": -4.17, "lower_mark_eV": -5.2, "upper_mark_eV": -3.4}}, "states_at_the_fermi_level_per_eV_per_atom": 0.32, "mean_states_per_eV_per_atom_in_ranges_from_the_fermi_level": {"−1.5 to 0 eV": 0.25, "−0.3 to 0 eV": 0.65, "0 to 0.3 eV": 0.57, "0 to 1.5 eV": 1.66}, "shares_at_the_fermi_level_percent": {"Pa 5f": 39, "Pa 6d": 25, "Ce 5d": 15, "Ce 4f": 9, "S 3p": 7, "the rest": 5}, "states_at_the_fermi_level_per_eV_per_atom_of_its_element": {"Ce 5d": 0.39, "Ce 4f": 0.23, "Pa 6d": 0.64, "Pa 5f": 1.0, "S 3p": 0.044}}, "structure": {"cell": {"a": 7.122, "b": 4.059, "c": 7.082, "beta": 109.43}, "sites": [["Na", "1a", 0, 0, 0], ["Na", "1e", 0.5, 0.5, 0], ["Ce", "1f", 0, 0.5, 0.5], ["Pa", "1g", 0.5, 0, 0.5], ["S", "2m", 0.2547, 0, 0.7378], ["S", "2n", 0.2611, 0.5, 0.2645]], "relaxed_in": "r²SCAN", "starting_structure": "a calculated one from the Alexandria database"}, "ground_state": {"method": "r²SCAN", "program": "our DFT code", "energy_above_hull_meV_per_atom": 49, "magnetic_order": "antiferromagnetic", "kind_of_order_is_decided_in_this_method": false}, "notes_on_the_results": {"notes": ["Part of Ce 5d lies far down, among the s bands, which pull its lower mark down to −12.7 eV, and can pull its centre too, which comes out at −5.08 eV, so neither is given as a value.", "Part of Pa 6d lies far down, among the s bands, which pull its lower mark down to −13.8 eV, and can pull its centre too, which comes out at −5.52 eV, so neither is given as a value.", "Within 1.5 eV of the Fermi level the density of states, per eV and atom and averaged over about 0.1 eV, is highest (2.91) at +1.30 eV. Unaveraged, it is under 0.002, as in a gap or a very light band, from about −3.13 to −0.78 eV.", "The remaining notes are on the crystal's structure and ground state.", "The ground state's moments on protactinium are the spins alone, without the orbital moments that spin–orbit coupling brings. The real moments on protactinium, and their order, may be quite different, or they may vanish.", "The magnetic order is undecided, since the lowest states are too close to rank with confidence.", "Spin–orbit coupling takes the ground state's density of states at the Fermi level from 0.32 to 0.39 per eV per atom."]}, "run_times": {"this_property": ["Our DFT code, r²SCAN single point with density of states (16 atoms, 135 k-points, 768-point k-mesh for the density of states, spin-polarised): 1.8 min on 16 vCPUs (AMD EPYC)."]}}